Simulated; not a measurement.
{"material": "In₀.₅Ga₀.₅P/Ge on GaAs(110)", "family": "junctions between semiconductors of different families", "design": {"substrate": "GaAs", "face": "110", "first": "In0.5Ga0.5P", "second": "Ge"}, "junction": "In₀.₅Ga₀.₅P/Ge on GaAs(110)", "substrate": "GaAs", "face": "110", "method": "VASP. Each layer is strained to the substrate's lattice and relaxed in r²SCAN+rVV10. Its band edges are HSE06's, plus the shift that spin–orbit coupling gives the valence edge in r²SCAN. A superlattice of the two, relaxed in r²SCAN, lines them up. An alloy's conduction edge is the centre of its lowest unfolded valley. Its valence edge comes from the centre of its cell's three top levels, split again by the standard three-band formula, with its parents' calculated splitting under this strain and the cell's own strength of spin–orbit coupling.", "check_against_measurements": {"summary": "Against 14 measured junctions between families, the barrier for holes missed by 0.38 eV on average and by up to 0.75. Ten have germanium or its tin alloy as one side, six of them from one laboratory, and all ten steps came out too large in size. Only two join a III–V to a II–VI, and both came out about 0.2 eV too small. The other two, with silicon and copper chloride, came out 0.6 eV too small, and silicon-rich layers were left out of these rules after that was seen. Ten were measured on (001), where the offset depends on the interface's make-up, and all were calculated on (110). Barriers for electrons missed by 0.34 on average, their changes were no better than predicting none, and the gaps weren't scored.", "properties": {"barrier for holes": {"bar": "missed, with values 0.38 eV off on average against a bar of 0.34, though its error in a change is 0.17 where predicting no change has 0.49", "least_change_taken_as_resolved": "0.65 eV"}}, "failed": {"barrier for electrons": "an error in a change of 0.34 eV, against a bar of 0.17 and 0.33 for predicting no change"}}, "limits": "The atoms are at rest and the interfaces abrupt. Each layer is taken as coherent and uniform, whether or not it could be grown so. This method's gaps are mostly too small, by up to about 0.3 eV in cubic III–V compounds, 0.5 in cubic II–VI ones and 0.9 in ZnO, so it can close a narrow gap that is really open. Real interfaces between families mix and dope each other, which is left out. Against the centre of the top levels in cells of 256 atoms, in r²SCAN without spin–orbit coupling, an alloy's valence edge was mostly within 0.04 eV, but up to 0.12 too low in alloys of very unlike anions, whose highest, partly localised level lay up to 0.18 above it. The small cell also mixes the valleys, so the conduction edge can lie 0.3 eV above the cell's lowest level, and is then uncertain by about 0.1.", "definition": "A barrier is the step in energy that a carrier meets in passing from the first layer into the second, as the mean of the superlattice's two interfaces. For electrons it is the second layer's conduction edge less the first's, and for holes the first layer's valence edge less the second's.", "barriers_eV": {"HSE06": {"electrons": -0.235, "holes": -0.93}, "HSE06 with spin–orbit coupling": {"electrons": -0.235, "holes": -1.0}}, "alignment_as_calculated": "of type I, with both carriers in the second layer, though its smaller barrier is near enough to zero for the method's error to change the type", "first_layer": {"material": "In0.5Ga0.5P", "cell": "one special quasirandom structure of 32 atoms", "unstrained_a_by_Vegards_law_A": 5.66, "mean_strain_in_plane_percent": -0.16, "strain_along_growth_axis_percent": -0.0, "mean_tensile_stress_in_plane_GPa": -0.2, "mean_bond_lengths_A": {"Ga–P": 2.373, "In–P": 2.529}, "band_gap_eV": {"HSE06": 1.972, "HSE06 with spin–orbit coupling": 1.945}, "HSE06_valleys_above_conduction_edge_eV": {"Γ": [0.0], "X": [0.35, 0.35, 0.22], "Δ": [0.38, 0.38, 0.24], "L": [0.31, 0.3, 0.29, 0.29]}, "splitting_of_top_two_valence_bands_from_its_parents_under_this_strain_eV": 0.012, "small_cells_own_highest_level_above_the_valence_edge_eV": 0.016, "structure_before_relaxing": {"cell_A": [[7.992, 0.0, 0.0], [0.0, 11.302, 0.0], [0.0, 0.0, 8.012]], "symbols": ["In", "P", "In", "P", "Ga", "P", "In", "P", "In", "P", "In", "P", "In", "P", "Ga", "P", "Ga", "P", "In", "P", "Ga", "P", "Ga", "P", "In", "P", "Ga", "P", "Ga", "P", "Ga", "P"], "positions_A": [[0.0, 0.0, 1.002], [0.0, 1.413, 3.005], [1.998, 2.826, 3.005], [1.998, 4.238, 1.002], [0.0, 0.0, 5.008], [0.0, 1.413, 7.011], [1.998, 2.826, 7.011], [1.998, 4.238, 5.008], [0.0, 5.651, 1.002], [0.0, 7.064, 3.005], [1.998, 8.476, 3.005], [1.998, 9.889, 1.002], [0.0, 5.651, 5.008], [0.0, 7.064, 7.011], [1.998, 8.476, 7.011], [1.998, 9.889, 5.008], [3.996, 0.0, 1.002], [3.996, 1.413, 3.005], [5.994, 2.826, 3.005], [5.994, 4.238, 1.002], [3.996, 0.0, 5.008], [3.996, 1.413, 7.011], [5.994, 2.826, 7.011], [5.994, 4.238, 5.008], [3.996, 5.651, 1.002], [3.996, 7.064, 3.005], [5.994, 8.476, 3.005], [5.994, 9.889, 1.002], [3.996, 5.651, 5.008], [3.996, 7.064, 7.011], [5.994, 8.476, 7.011], [5.994, 9.889, 5.008]]}, "structure_after_relaxing": {"cell_A": [[7.992, 0.0, 0.0], [0.0, 11.302, 0.0], [0.0, 0.0, 8.004]], "symbols": ["In", "P", "In", "P", "Ga", "P", "In", "P", "In", "P", "In", "P", "In", "P", "Ga", "P", "Ga", "P", "In", "P", "Ga", "P", "Ga", "P", "In", "P", "Ga", "P", "Ga", "P", "Ga", "P"], "positions_A": [[-0.034, -0.052, 0.963], [0.004, 1.292, 3.111], [2.038, 2.772, 3.045], [1.992, 4.236, 1.005], [-0.038, -0.046, 5.039], [-0.107, 1.411, 6.891], [2.032, 2.777, 6.965], [2.108, 4.362, 5.004], [-0.043, 5.706, 0.96], [-0.111, 7.183, 2.998], [2.033, 8.532, 3.037], [2.107, 9.89, 0.893], [-0.036, 5.712, 5.039], [0.004, 7.296, 7.003], [2.037, 8.543, 6.969], [1.996, 9.996, 5.111], [4.033, -0.064, 0.965], [3.998, 1.182, 2.999], [5.959, 2.768, 3.039], [5.992, 4.115, 0.892], [4.028, -0.055, 5.034], [4.101, 1.298, 7.0], [5.955, 2.768, 6.967], [5.886, 4.238, 5.113], [4.032, 5.7, 0.965], [4.105, 7.064, 3.107], [5.954, 8.52, 3.036], [5.887, 9.783, 1.002], [4.037, 5.708, 5.039], [4.0, 7.175, 6.898], [5.961, 8.532, 6.974], [5.989, 9.887, 5.006]]}}, "second_layer": {"material": "Ge", "cell": "four atoms", "unstrained_a_by_Vegards_law_A": 5.65, "mean_strain_in_plane_percent": 0.02, "strain_along_growth_axis_percent": 0.04, "mean_tensile_stress_in_plane_GPa": -0.0, "mean_bond_lengths_A": {"Ge–Ge": 2.447}, "band_gap_eV": {"HSE06": 0.806, "HSE06 with spin–orbit coupling": 0.711}, "HSE06_valleys_above_conduction_edge_eV": {"L": [0.0, 0.0, -0.0, -0.0], "Γ": [0.08], "Δ": [0.24, 0.24, 0.24], "X": [0.44, 0.44, 0.44]}, "r2SCAN_splitting_of_top_two_valence_bands_eV": 0.002, "structure_before_relaxing": {"cell_A": [[3.996, 0.0, 0.0], [0.0, 5.651, 0.0], [0.0, 0.0, 3.995]], "symbols": ["Ge", "Ge", "Ge", "Ge"], "positions_A": [[0.0, 0.0, 0.999], [0.0, 1.413, 2.996], [1.998, 2.826, 2.996], [1.998, 4.238, 0.999]]}, "structure_after_relaxing": {"cell_A": [[3.996, 0.0, 0.0], [0.0, 5.651, 0.0], [0.0, 0.0, 3.997]], "symbols": ["Ge", "Ge", "Ge", "Ge"], "positions_A": [[0.0, 0.0, 0.999], [-0.0, 1.413, 2.998], [1.998, 2.826, 2.998], [1.998, 4.238, 0.999]]}}, "superlattice_before_relaxing": {"cell_A": [[7.992, 0.0, 0.0], [0.0, 11.302, 0.0], [0.0, 0.0, 31.996]], "symbols": ["In", "P", "In", "P", "Ga", "P", "In", "P", "In", "P", "In", "P", "In", "P", "Ga", "P", "Ga", "P", "In", "P", "Ga", "P", "Ga", "P", "In", "P", "Ga", "P", "Ga", "P", "Ga", "P", "In", "P", "In", "P", "Ga", "P", "In", "P", "In", "P", "In", "P", "In", "P", "Ga", "P", "Ga", "P", "In", "P", "Ga", "P", "Ga", "P", "In", "P", "Ga", "P", "Ga", "P", "Ga", "P", "Ge", "Ge", "Ge", "Ge", "Ge", "Ge", "Ge", "Ge", "Ge", "Ge", "Ge", "Ge", "Ge", "Ge", "Ge", "Ge", "Ge", "Ge", "Ge", "Ge", "Ge", "Ge", "Ge", "Ge", "Ge", "Ge", "Ge", "Ge", "Ge", "Ge", "Ge", "Ge", "Ge", "Ge", "Ge", "Ge", "Ge", "Ge", "Ge", "Ge", "Ge", "Ge", "Ge", "Ge", "Ge", "Ge", "Ge", "Ge", "Ge", "Ge", "Ge", "Ge", "Ge", "Ge", "Ge", "Ge", "Ge", "Ge", "Ge", "Ge", "Ge", "Ge", "Ge", "Ge"], "positions_A": [[7.958, 11.25, 0.963], [0.004, 1.292, 3.111], [2.038, 2.772, 3.045], [1.992, 4.236, 1.005], [7.954, 11.256, 5.039], [7.884, 1.411, 6.891], [2.032, 2.777, 6.965], [2.108, 4.362, 5.004], [7.949, 5.706, 0.96], [7.881, 7.183, 2.998], [2.033, 8.532, 3.037], [2.107, 9.89, 0.893], [7.956, 5.712, 5.039], [0.004, 7.296, 7.003], [2.037, 8.543, 6.969], [1.996, 9.996, 5.111], [4.033, 11.238, 0.965], [3.998, 1.182, 2.999], [5.959, 2.768, 3.039], [5.992, 4.115, 0.892], [4.028, 11.247, 5.034], [4.101, 1.298, 7.0], [5.955, 2.768, 6.967], [5.886, 4.238, 5.113], [4.032, 5.7, 0.965], [4.105, 7.064, 3.107], [5.954, 8.52, 3.036], [5.887, 9.783, 1.002], [4.037, 5.708, 5.039], [4.0, 7.175, 6.898], [5.961, 8.532, 6.974], [5.989, 9.887, 5.006], [7.958, 11.25, 8.968], [0.004, 1.292, 11.115], [2.038, 2.772, 11.049], [1.992, 4.236, 9.009], [7.954, 11.256, 13.043], [7.884, 1.411, 14.895], [2.032, 2.777, 14.97], [2.108, 4.362, 13.008], [7.949, 5.706, 8.965], [7.881, 7.183, 11.002], [2.033, 8.532, 11.041], [2.107, 9.89, 8.898], [7.956, 5.712, 13.043], [0.004, 7.296, 15.007], [2.037, 8.543, 14.973], [1.996, 9.996, 13.116], [4.033, 11.238, 8.969], [3.998, 1.182, 11.003], [5.959, 2.768, 11.044], [5.992, 4.115, 8.896], [4.028, 11.247, 13.038], [4.101, 1.298, 15.005], [5.955, 2.768, 14.971], [5.886, 4.238, 13.118], [4.032, 5.7, 8.969], [4.105, 7.064, 11.112], [5.954, 8.52, 11.04], [5.887, 9.783, 9.007], [4.037, 5.708, 13.043], [4.0, 7.175, 14.902], [5.961, 8.532, 14.978], [5.989, 9.887, 13.01], [0.0, 0.0, 17.008], [0.0, 1.413, 19.006], [1.998, 2.826, 19.006], [1.998, 4.238, 17.008], [0.0, 0.0, 21.005], [0.0, 1.413, 23.003], [1.998, 2.826, 23.003], [1.998, 4.238, 21.005], [0.0, 0.0, 25.001], [0.0, 1.413, 27.0], [1.998, 2.826, 27.0], [1.998, 4.238, 25.001], [0.0, 0.0, 28.998], [0.0, 1.413, 30.997], [1.998, 2.826, 30.997], [1.998, 4.238, 28.998], [0.0, 5.651, 17.008], [0.0, 7.064, 19.006], [1.998, 8.477, 19.006], [1.998, 9.889, 17.008], [0.0, 5.651, 21.005], [0.0, 7.064, 23.003], [1.998, 8.477, 23.003], [1.998, 9.889, 21.005], [0.0, 5.651, 25.001], [0.0, 7.064, 27.0], [1.998, 8.477, 27.0], [1.998, 9.889, 25.001], [0.0, 5.651, 28.998], [0.0, 7.064, 30.997], [1.998, 8.477, 30.997], [1.998, 9.889, 28.998], [3.996, 0.0, 17.008], [3.996, 1.413, 19.006], [5.994, 2.826, 19.006], [5.994, 4.238, 17.008], [3.996, 0.0, 21.005], [3.996, 1.413, 23.003], [5.994, 2.826, 23.003], [5.994, 4.238, 21.005], [3.996, 0.0, 25.001], [3.996, 1.413, 27.0], [5.994, 2.826, 27.0], [5.994, 4.238, 25.001], [3.996, 0.0, 28.998], [3.996, 1.413, 30.997], [5.994, 2.826, 30.997], [5.994, 4.238, 28.998], [3.996, 5.651, 17.008], [3.996, 7.064, 19.006], [5.994, 8.477, 19.006], [5.994, 9.889, 17.008], [3.996, 5.651, 21.005], [3.996, 7.064, 23.003], [5.994, 8.477, 23.003], [5.994, 9.889, 21.005], [3.996, 5.651, 25.001], [3.996, 7.064, 27.0], [5.994, 8.477, 27.0], [5.994, 9.889, 25.001], [3.996, 5.651, 28.998], [3.996, 7.064, 30.997], [5.994, 8.477, 30.997], [5.994, 9.889, 28.998]]}, "superlattice_after_relaxing": {"cell_A": [[7.992, 0.0, 0.0], [0.0, 11.302, 0.0], [0.0, 0.0, 31.996]], "symbols": ["In", "P", "In", "P", "Ga", "P", "In", "P", "In", "P", "In", "P", "In", "P", "Ga", "P", "Ga", "P", "In", "P", "Ga", "P", "Ga", "P", "In", "P", "Ga", "P", "Ga", "P", "Ga", "P", "In", "P", "In", "P", "Ga", "P", "In", "P", "In", "P", "In", "P", "In", "P", "Ga", "P", "Ga", "P", "In", "P", "Ga", "P", "Ga", "P", "In", "P", "Ga", "P", "Ga", "P", "Ga", "P", "Ge", "Ge", "Ge", "Ge", "Ge", "Ge", "Ge", "Ge", "Ge", "Ge", "Ge", "Ge", "Ge", "Ge", "Ge", "Ge", "Ge", "Ge", "Ge", "Ge", "Ge", "Ge", "Ge", "Ge", "Ge", "Ge", "Ge", "Ge", "Ge", "Ge", "Ge", "Ge", "Ge", "Ge", "Ge", "Ge", "Ge", "Ge", "Ge", "Ge", "Ge", "Ge", "Ge", "Ge", "Ge", "Ge", "Ge", "Ge", "Ge", "Ge", "Ge", "Ge", "Ge", "Ge", "Ge", "Ge", "Ge", "Ge", "Ge", "Ge", "Ge", "Ge", "Ge", "Ge"], "positions_A": [[7.968, 11.214, 0.998], [0.003, 1.161, 3.192], [2.039, 2.622, 3.034], [1.997, 4.078, 0.964], [7.953, 11.115, 5.102], [7.883, 1.277, 6.946], [2.029, 2.648, 6.96], [2.109, 4.23, 4.988], [7.973, 5.604, 0.956], [7.884, 7.044, 3.026], [2.029, 8.392, 3.059], [2.093, 9.805, 0.932], [7.955, 5.576, 5.07], [0.003, 7.15, 7.041], [2.032, 8.403, 6.996], [1.994, 9.854, 5.139], [4.016, 11.183, 0.996], [3.995, 1.039, 3.07], [5.955, 2.619, 3.074], [5.993, 4.044, 0.967], [4.026, 11.104, 5.089], [4.097, 1.169, 7.035], [5.953, 2.635, 6.989], [5.884, 4.106, 5.137], [4.013, 5.608, 0.999], [4.1, 6.932, 3.162], [5.955, 8.384, 3.058], [5.895, 9.729, 1.054], [4.035, 5.579, 5.09], [3.998, 7.037, 6.951], [5.964, 8.39, 6.996], [5.989, 9.746, 5.034], [7.961, 11.123, 9.026], [0.004, 1.162, 11.18], [2.044, 2.633, 11.053], [1.992, 4.098, 9.013], [7.955, 11.111, 13.103], [7.893, 1.296, 14.962], [2.012, 2.739, 15.017], [2.109, 4.238, 12.992], [7.95, 5.569, 9.011], [7.881, 7.055, 11.049], [2.032, 8.4, 11.058], [2.104, 9.757, 8.919], [7.96, 5.573, 13.086], [0.001, 7.126, 15.092], [2.019, 8.436, 15.042], [1.996, 9.844, 13.143], [4.033, 11.101, 8.992], [4.0, 1.04, 11.025], [5.956, 2.632, 11.055], [5.989, 3.983, 8.918], [4.028, 11.103, 13.057], [4.09, 1.268, 14.952], [5.974, 2.721, 15.024], [5.893, 4.109, 13.115], [4.028, 5.566, 9.026], [4.107, 6.94, 11.167], [5.956, 8.394, 11.043], [5.891, 9.652, 9.017], [4.039, 5.576, 13.1], [3.999, 7.046, 14.988], [5.976, 8.433, 15.003], [5.992, 9.738, 13.011], [-0.019, 0.053, 16.965], [-0.002, 1.549, 18.931], [1.994, 2.977, 19.005], [1.993, 4.376, 17.017], [0.003, 0.141, 20.943], [0.001, 1.548, 22.951], [2.0, 2.958, 23.005], [1.997, 4.364, 21.012], [-0.0, 0.135, 24.949], [0.0, 1.552, 26.941], [1.997, 2.966, 26.993], [1.999, 4.379, 24.993], [0.002, 0.146, 28.934], [-0.003, 1.506, 30.945], [2.021, 2.87, 30.958], [2.007, 4.371, 29.003], [-0.023, 5.76, 17.007], [-0.009, 7.202, 18.986], [1.996, 8.616, 18.985], [2.006, 9.957, 16.947], [0.002, 5.781, 20.975], [-0.0, 7.206, 22.962], [2.0, 8.618, 22.982], [1.998, 10.024, 20.982], [-0.001, 5.789, 24.953], [0.002, 7.188, 26.951], [1.997, 8.607, 26.981], [1.999, 10.026, 24.984], [0.003, 5.792, 28.952], [0.002, 7.204, 30.933], [2.018, 8.581, 30.928], [2.002, 10.044, 28.966], [4.013, 0.059, 16.976], [3.997, 1.561, 18.937], [5.996, 2.975, 18.979], [5.993, 4.29, 16.922], [3.992, 0.143, 20.948], [3.995, 1.544, 22.965], [5.993, 2.958, 22.984], [5.994, 4.37, 20.988], [3.998, 0.137, 24.973], [3.998, 1.558, 26.971], [5.998, 2.968, 26.987], [5.994, 4.376, 24.981], [3.996, 0.148, 28.97], [4.006, 1.424, 31.053], [5.975, 2.871, 30.943], [5.989, 4.38, 28.995], [4.014, 5.753, 16.971], [4.002, 7.205, 18.955], [5.993, 8.618, 19.003], [5.985, 9.925, 16.948], [3.993, 5.78, 20.951], [3.997, 7.201, 22.947], [5.992, 8.62, 22.988], [5.992, 10.036, 20.99], [3.998, 5.791, 24.946], [3.997, 7.2, 26.94], [5.998, 8.607, 27.007], [5.995, 10.022, 24.999], [3.996, 5.791, 28.929], [3.997, 7.166, 30.928], [5.977, 8.578, 30.979], [5.992, 10.046, 29.003]]}, "run_times": ["r²SCAN+rVV10 relaxation of a strained layer in VASP, 2 runs (4 to 32 atoms): 121 to 1,294 s each on 16 vCPUs (AMD EPYC, Intel Xeon).", "r²SCAN and HSE06 levels of a strained layer in VASP, 2 runs (4 to 32 atoms): 413 to 1,240 s each on 16 vCPUs (AMD EPYC, Intel Xeon).", "r²SCAN levels of a strained layer, without and with spin–orbit coupling, in VASP, 2 runs (4 to 32 atoms): 45 to 736 s each on 16 vCPUs (AMD EPYC).", "r²SCAN relaxation of the superlattice in VASP (128 atoms): 4,212 s on 60 vCPUs (AMD EPYC)."]}